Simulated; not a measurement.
{"formula": "CaYAuSi3", "space_group": "Fmmm", "property": "Bader charges", "method": {"name": "r²SCAN, with Bader's analysis of the density", "program": "our DFT code", "known_error": "In our tests on over 100 crystals, our DFT code's and VASP's mean charges of an element differed by 0.01 e in the median, and by about 0.3 e at most, in perchlorates, where our DFT code's match a calculation with all the electrons."}, "notes": ["A Bader charge is not an oxidation state: in a salt it's usually smaller, and in an alloy it also counts how the atoms share the space.", "Our own script averages the atoms' charges, and gives any maximum of the density on a bond between two like atoms of a non-metal or metalloid to those atoms.", "Electrons between the atoms, as in an electride, count as an atom's unless the density has a maximum there.", "The values leave out spin–orbit coupling."], "values": {"mean_charges_e": {"Ca": 1.41, "Y": 1.69, "Au": -1.6, "Si": -0.5}, "mean_basin_volumes_Å3": {"Ca": 13.4, "Y": 16.2, "Au": 28.8, "Si": 21.2}}, "structure": {"cell": {"a": 8.166, "b": 8.392, "c": 14.245}, "sites": [["Ca", "8f", 0.25, 0.25, 0.25], ["Y", "8h", 0, 0.2434, 0], ["Au", "8i", 0, 0, 0.3328], ["Si", "8i", 0, 0, 0.1624], ["Si", "16n", 0.247, 0, 0.081]], "relaxed_in": "r²SCAN", "starting_structure": "a calculated one from the Open Quantum Materials Database"}, "ground_state": {"method": "r²SCAN", "program": "our DFT code", "energy_above_hull_meV_per_atom": 5, "magnetic_order": "none"}, "run_times": {"this_property": ["Our DFT code, r²SCAN single point with Bader charges (12 atoms, 360 k-points): 25 s on 4 vCPUs (AMD EPYC)."]}}